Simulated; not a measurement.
{"formula": "Ti2MnGe2", "space_group": "P4/mbm", "property": "Bader charges", "method": {"name": "r²SCAN, with Bader's analysis of the density", "program": "our DFT code", "known_error": "In our tests on over 100 crystals, our DFT code's and VASP's mean charges of an element differed by 0.01 e in the median, and by about 0.3 e at most, in perchlorates, where our DFT code's match a calculation with all the electrons."}, "notes": ["A Bader charge is not an oxidation state: in a salt it's usually smaller, and in an alloy it also counts how the atoms share the space.", "Our own script averages the atoms' charges, and gives any maximum of the density on a bond between two like atoms of a non-metal or metalloid to those atoms.", "Electrons between the atoms, as in an electride, count as an atom's unless the density has a maximum there.", "The remaining notes are on the crystal's structure and ground state.", "r²SCAN can give a metal moments that are too large, or that the real one lacks, and can choose the wrong order."], "values": {"mean_charges_e": {"Ti": 1.26, "Mn": 0.19, "Ge": -1.35}, "mean_basin_volumes_Å3": {"Ti": 11.2, "Mn": 15.1, "Ge": 20.2}}, "structure": {"cell": {"a": 6.53, "c": 3.656}, "sites": [["Ti", "4g", 0.1698, 0.6698, 0], ["Mn", "2b", 0, 0, 0.5], ["Ge", "4h", 0.3654, 0.8654, 0.5]], "relaxed_in": "r²SCAN", "starting_structure": "a calculated one from the Alexandria database"}, "ground_state": {"method": "r²SCAN", "program": "our DFT code", "energy_above_hull_meV_per_atom": 54, "magnetic_order": "ferromagnetic"}, "run_times": {"this_property": ["Our DFT code, r²SCAN single point with Bader charges (10 atoms, 576 k-points, spin-polarised): 30 s on 16 vCPUs (AMD EPYC)."]}}